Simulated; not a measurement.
{"formula": "LaHPo", "space_group": "P-6m2", "property": "point defect", "of": {"defect": "interstitial Li"}, "method": {"name": "r²SCAN supercell at one k-point, searched from several starting structures in PBEsol, corrected for its size, and set against HSE06's band edges", "program": "VASP 6.6.1, with our DFT code for the band edges and the permittivity, and pydefect 0.10.1 for the correction", "known_error": "This sort of defect wasn't checked systematically, but donors' levels deeper than 0.1 eV were 0.4 eV from measured ones on average, and anion vacancies' 0.6 eV; formation energies were 0.5 eV off for Schottky and Frenkel pairs, nearly all in halides, and a like calculation of neutral oxygen vacancies was 0.8 eV off."}, "notes": ["Charges from +1 to −1 were calculated, in a supercell of 48 atoms whose images lie 11.4 Å apart. There, at one mean-value k-point, away from Γ, VASP relaxed six defect structures with PBEsol, and then, with r²SCAN, the best at each charge that the defect held. A relaxation stops, often at its first step in the second functional, once it is predicted to gain under 4 meV more in the first or 8 meV in the second, and that gain is counted. One that runs out of steps may have up to 50 meV left. The size correction (after Kumagai and Oba) uses a static permittivity of 14.4 to 16.9 by axis.", "Only its likeliest places were calculated, so a lower one may have been missed. Only the nearest neighbours are listed, so longer bonds may be left out.", "The remaining notes are on the crystal's structure and ground state.", "Nearly all the compounds of Po from which the hull is built are copies of like elements' compounds, so a missing competing phase is likelier than usual.", "Without spin–orbit coupling, the gap in r²SCAN of a compound of Pb, Bi or Po can be far wider than the real one, as it is in PbTe and Bi₂Te₃.", "With spin–orbit coupling a gap in r²SCAN is usually too narrow, so it needn't be nearer the real one than the gap without."], "caution": "Some of these results are doubtful; see the notes after them.", "structure": {"cell": {"a": 4.294, "c": 4.568}, "sites": [["La", "1a", 0, 0, 0], ["H", "1c", "1/3", "2/3", 0], ["Po", "1f", "2/3", "1/3", 0.5]], "relaxed_in": "r²SCAN", "starting_structure": "a guess, made by putting other elements into another crystal's structure, with its cell estimated from like compounds, by learned potentials and a fit to DFT's volumes"}, "values": {"host_band_gap_eV": 2.23, "stable_charges": [1, 0], "transition_levels": [{"charges": "+1/0", "above_valence_band_eV": 2.22, "below_conduction_band_eV": 0.02, "kind": "shallow donor"}], "formation_energy_with_fermi_level_at_valence_band_top_eV": {"+1": -1.76, "0": 0.45}, "formation_energy_with_fermi_level_in_mid_gap_eV": -0.65, "growth_for_these_energies": {"favours_the_defect": "most", "chemical_potentials_from_elements_at_0_K_eV": {"Li": -0.22}, "in_equilibrium_with": ["solid LaH₂ from the Materials Project", "solid LaPo (structure by analogy)", "solid Li₂Po (structure by analogy)"]}}, "ground_state": {"method": "r²SCAN", "program": "our DFT code", "energy_above_hull_meV_per_atom": 0, "magnetic_order": "none"}, "notes_on_the_results": {"notes": ["Aligned by the mean electrostatic potential, HSE06's valence-band top lies 0.19 eV below r²SCAN's, and its conduction-band bottom 0.09 eV above r²SCAN's, whose gap is 1.95 eV with the supercell's settings. These values leave out spin–orbit coupling, which narrows the ground state's gap by 0.59 eV. Unless it is said below, a deep level stays put while those edges move, so its depth changes by that edge's shift.", "The level (+1/0) is shallow: no deeper state of its electron was found by a search that began in PBEsol, and a hydrogen-like model with a calculated band mass of 0.3 free-electron masses binds it by roughly 0.018 eV.", "At a charge of +1, it has 2 H at 2.03 to 2.07 Å and 3 Po at 2.62 Å.", "From its element at 0 K, whatever else that would form, it costs 0.22 eV less.", "Much of the conduction-band bottom lies on La, whose 4f levels r²SCAN misplaces, so the defect's levels are less sure than usual.", "H₂ is taken as no richer than at 1000 K and 1 bar, and all else is at 0 K. With the Fermi level less than 1.76 eV above the valence-band top its energy is below zero, so it would form until it had pushed the Fermi level back."]}, "run_times": {"this_property": ["Our DFT code, r²SCAN single point (3 atoms, 135 k-points): 2 s on 4 vCPUs (Intel Xeon).", "Our DFT code, HSE06 single point with band energies (3 atoms, 135 k-points, bands at 4 k-points): 14 s on 16 vCPUs (AMD EPYC).", "Our DFT code, r²SCAN single point with band energies (3 atoms, 7×7×7 k-mesh, bands at 4 k-points): 3 s on 4 vCPUs (AMD EPYC).", "Our DFT code, r²SCAN DFPT Γ-point phonons, permittivity and Born charges with their ground state (3 atoms, 294 k-points, 384-point k-mesh for the field's response in a reduced basis, 1,440-point k-mesh for the sum of the electric susceptibility): 73 s on 4 vCPUs (AMD EPYC).", "pydefect, finite-size charge corrections, 6 runs: 2 to 3 s each on 4 vCPUs (AMD EPYC), summing to 15 s.", "Its runs, timed or not, include those on the perfect crystal, and any on an element, but not those behind its hull of competing phases."]}}